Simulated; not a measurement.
{"formula": "Bi2ZnNiO6", "space_group": "P2_1/c", "property": "band gap", "method": {"name": "HSE06, without phonons or spin–orbit coupling", "program": "dft", "known_error": "In our tests on 44 magnetic insulators of 3d metals, HSE06 missed the measured gap, mostly an edge of absorption, by 0.7 eV on average, and was usually too wide."}, "notes": ["Those differ slightly, which adds to the error of any difference between the runs, and can by itself fail a check.", "Spin–orbit coupling, which is left out, may narrow or close this gap.", "In our tests on 266 insulators with bismuth, it took 0.45 eV off the gap in the median, and up to 1.7.", "HSE06's band edges were sought on its k-mesh, at points where the ground state's bands lie at or near their edges, and where its own levels pointed to a narrower gap. So a place that symmetry doesn't fix is usually taken from those bands, and is only rough.", "HSE06 can hold up moments and open a false gap in a compound that is really a metal, as many with one d electron or a mixed valence are.", "HSE06 with spin–orbit coupling isn't set up here for magnets.", "Coordinates of k are in the reciprocal axes of the conventional cell.", "The remaining notes are on the crystal's structure and ground state.", "r²SCAN+U can choose the wrong magnetic order, or give one to a crystal that really has none."], "caution": "The crystal's structure or ground state is in some doubt; see the notes after the results.", "values": {"band_gap_eV": 0.66, "gap_type": "indirect", "valence_top_at": "zone-boundary point k = (0.5, 0.5, 0)", "conduction_bottom_at": "near k = (0.42, 0.05, −0.38)", "least_direct_gap_eV": 0.79, "least_direct_gap_at": "near k = (0.4, 0.45, −0.7)", "band_gap_with_spin_orbit_eV": null, "sizes_of_the_largest_moments_within_atomic_spheres_μB": {"Ni": 1.7, "O": 0.14}}, "structure": {"cell": {"a": 5.349, "b": 5.682, "c": 9.408, "beta": 123.74}, "sites": [["Bi", "4e", 0.2178, 0.058, 0.7335], ["Zn", "2a", 0, 0, 0], ["Ni", "2d", 0.5, 0, 0.5], ["O", "4e", 0.1287, 0.1788, 0.4543], ["O", "4e", 0.2339, 0.6965, 0.4198], ["O", "4e", 0.3898, 0.0646, 0.257]], "relaxed_in": "r²SCAN+U (U = 2.4 eV on Ni)", "starting_structure": "a calculated one from the Open Quantum Materials Database"}, "ground_state": {"method": "r²SCAN+U", "program": "dft", "energy_above_hull_meV_per_atom": 89, "band_gap_eV": 0.0, "band_gap_with_spin_orbit_eV": 0.0, "magnetic_order": "antiferromagnetic"}, "notes_on_the_results": {"notes": ["The structure was relaxed as a metal's, since r²SCAN+U leaves it no gap.", "The remaining notes are on the crystal's structure and ground state.", "The crystal comes out as a metal with its U, which suits insulators: a U favours moments, and an order of charges or orbitals that would open a gap can be missed."]}, "run_times": {"this_property": ["HSE06 single point with band energies, 5 runs (20 atoms, 64 k-points, spin-polarised): from 2.0 min (bands at 6 k-points) to 3.9 min (bands at 15 k-points) on 16 vCPUs (AMD EPYC), summing to 14 min.", "PBEsol+U single point, 2 runs (20 atoms, 12 k-points, spin-polarised): 10 to 12 s each on 4 vCPUs (AMD EPYC).", "PBEsol+U search for the lowest filling of the orbitals (20 atoms, 12 k-points, spin-polarised, light settings): 14 s on 4 vCPUs (AMD EPYC).", "HSE06 single point with band energies (20 atoms, 64 k-points, bands at 7 k-points, spin-polarised): 15 min on 16 vCPUs (AMD EPYC).", "Together these used 7.8 vCPU-hours."]}}